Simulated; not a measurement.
{"formula": "YPd8Ag2", "space_group": "C2/m", "property": "orbital make-up of the electronic states", "method": {"name": "r²SCAN, with Löwdin's projections of the states", "program": "our DFT code", "known_error": "In our tests on 61 crystals, our DFT code and VASP agreed within 0.05 eV on a centre and 1 point on a share nine times in ten, but another choice of orbitals often changes a share by 10 to 60% of itself, and typically moves a centre by 0.1 eV, or by 0.3 for an early metal's d and 0.7 for a metal's p."}, "notes": ["Our DFT code projects the states on free atoms' orbitals, made orthogonal by Löwdin's method, and our own script averages over energy, so counts and shares are approximate.", "A shell's centre is the mean energy of the middle 80% of its filled states, over all its element's atoms, and its marks are the means around their 10% and 90% points. Its count includes its share of the bonds, so a formally empty shell has one too.", "Energies are from the Fermi level, and states are counted down to −12 eV, or −17 for Y 4d. A shell may have gaps between its marks, so its centre is a mean and needn't be a level. Weight in a distant band can pull a mark far out, and the centre too.", "Densities of states are of both spins, and are converged to about 5%, except beside narrow peaks and in dips. Those at the Fermi level are averaged over about 0.1 eV, so beside a steep edge they take in its tail.", "The rest of the states lies in shells that aren't named, such as most elements' outer s, or in no orbital, as between the atoms. Most metals' empty p shells aren't projected on, so their neighbours' counts and shares take in part of that weight.", "The d shell of Y is wide enough to take in part of the neighbours' states, so its weight in the filled states and at the Fermi level can be too high."], "values": {"filled_shells": {"Y 4d": {"electrons_per_atom": 1.9, "centre_eV": -2.82, "lower_mark_eV": -4.4, "upper_mark_eV": -0.9}, "Pd 4d": {"electrons_per_atom": 9.4, "centre_eV": -2.25, "lower_mark_eV": -4.2, "upper_mark_eV": -0.6}, "Ag 4d": {"electrons_per_atom": 9.8, "centre_eV": -4.21, "lower_mark_eV": -5.2, "upper_mark_eV": -2.0}}, "states_at_the_fermi_level_per_eV_per_atom": 0.61, "mean_states_per_eV_per_atom_in_ranges_from_the_fermi_level": {"−1.5 to 0 eV": 1.63, "−0.3 to 0 eV": 1.05, "0 to 0.3 eV": 0.36, "0 to 1.5 eV": 0.31}, "shares_at_the_fermi_level_percent": {"Pd 4d": 79, "Y 4d": 3, "Ag 4d": 2, "the rest": 16}, "states_at_the_fermi_level_per_eV_per_atom_of_its_element": {"Y 4d": 0.18, "Pd 4d": 0.66, "Ag 4d": 0.074}}, "structure": {"cell": {"a": 14.397, "b": 4.041, "c": 6.344, "beta": 105.54}, "sites": [["Y", "2a", 0, 0, 0], ["Pd", "4i", 0.0904, 0, 0.4608], ["Pd", "4i", 0.1835, 0, 0.9093], ["Pd", "4i", 0.3623, 0, 0.8149], ["Pd", "4i", 0.4536, 0, 0.2778], ["Ag", "4i", 0.2723, 0, 0.3614]], "relaxed_in": "r²SCAN", "starting_structure": "a calculated one from the Alexandria database"}, "ground_state": {"method": "r²SCAN", "program": "our DFT code", "energy_above_hull_meV_per_atom": 11, "magnetic_order": "none"}, "notes_on_the_results": {"notes": ["Within 1.5 eV of the Fermi level the density of states, per eV and atom and averaged over about 0.1 eV, is highest (1.99) at −1.45 eV. Within 1.5 eV of the Fermi level it is lowest (0.20) at +0.45 eV."]}, "run_times": {"this_property": ["Our DFT code, r²SCAN single point with density of states (11 atoms, 486 k-points, 3,179-point k-mesh for the density of states): 1.8 min on 16 vCPUs (Intel Xeon)."]}}